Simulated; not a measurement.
{"formula": "Cs4(HSeO4)(HSO4)3", "space_group": "P1", "property": "relaxed structure and formation energy", "method": {"name": "r²SCAN", "program": "dft", "known_error": "On oxides and halides in our tests, it missed measured formation enthalpies by 0.07 eV per atom and volumes by 1% on average. Its competing phases and elements may have used any of our builds. Put on one zero, their energies agreed within 0.13 meV per atom in nine of ten, but about one magnetic run in fifty ended in another state."}, "notes": ["A learned potential took the relaxation's first steps, and DFT finished it. No distortion of lower symmetry was looked for, except any that an order of spins or orbitals brings, so the crystal may be unstable against one.", "The hull is built from a list of measured and predicted phases of these elements, in the same method. Most of those were relaxed by a learned potential and then loosely by DFT, which in a few left the potential's cell as it was.", "A label such as Cs1 counts that element's sites, in the structure's order.", "Our list of phases has no other structure of this formula, so none was compared.", "The gap in r²SCAN is typically 20 to 30% too narrow, by our tests."], "structure": {"cell": {"a": 7.76, "b": 7.838, "c": 8.261, "alpha": 89.86, "beta": 89.66, "gamma": 69.37}, "sites": [["Cs", "1a", 0, 0, 0], ["Cs", "1a", 0.0777, 0.4301, 0.4891], ["Cs", "1a", 0.4916, 1.0038, 0.7525], ["Cs", "1a", 0.5804, 0.4259, 0.2508], ["H", "1a", 0.2397, 0.8458, 0.3363], ["H", "1a", 0.3235, 0.5958, 0.931], ["H", "1a", 0.7386, 0.8449, 0.4204], ["H", "1a", 0.8412, 0.5948, 0.8315], ["Se", "1a", 0.5641, 0.4662, 0.756], ["S", "1a", 0.0051, 0.9697, 0.4954], ["S", "1a", 0.0669, 0.4643, 0.9951], ["S", "1a", 0.5092, 0.9636, 0.2577], ["O", "1a", 0.0956, 0.0252, 0.6279], ["O", "1a", 0.1479, 0.3252, 0.8731], ["O", "1a", 0.1543, 0.8042, 0.4047], ["O", "1a", 0.1978, 0.5441, 0.0606], ["O", "1a", 0.3779, 0.8788, 0.2033], ["O", "1a", 0.4012, 0.6452, 0.8595], ["O", "1a", 0.4304, 0.1094, 0.3746], ["O", "1a", 0.4641, 0.4079, 0.6057], ["O", "1a", 0.6029, 0.0144, 0.1237], ["O", "1a", 0.6561, 0.8005, 0.3525], ["O", "1a", 0.6496, 0.3038, 0.8864], ["O", "1a", 0.7089, 0.5638, 0.6965], ["O", "1a", 0.8731, 0.8861, 0.5521], ["O", "1a", 0.9239, 0.6335, 0.9051], ["O", "1a", 0.9287, 0.1121, 0.3752], ["O", "1a", 0.9698, 0.4067, 0.1224]], "relaxed_in": "r²SCAN", "before_relaxation": {"source": "a calculated one from the Materials Project", "space_group": "P1", "cell": {"a": 7.881, "b": 7.969, "c": 8.394, "alpha": 89.92, "beta": 89.85, "gamma": 71.57}, "sites": [["Cs", "1a", 0, 0, 0], ["Cs", "1a", 0.0891, 0.4206, 0.4959], ["Cs", "1a", 0.498, 0.9991, 0.7471], ["Cs", "1a", 0.5896, 0.4194, 0.2459], ["H", "1a", 0.2431, 0.845, 0.3392], ["H", "1a", 0.3342, 0.5861, 0.9164], ["H", "1a", 0.7423, 0.8441, 0.4066], ["H", "1a", 0.8496, 0.5814, 0.835], ["Se", "1a", 0.5776, 0.4552, 0.75], ["S", "1a", 0.0103, 0.9647, 0.4952], ["S", "1a", 0.0773, 0.4577, 0.9954], ["S", "1a", 0.5102, 0.9639, 0.2512], ["O", "1a", 0.0979, 0.0185, 0.6303], ["O", "1a", 0.1457, 0.3184, 0.8763], ["O", "1a", 0.1554, 0.8039, 0.4059], ["O", "1a", 0.212, 0.5415, 0.0468], ["O", "1a", 0.3766, 0.8789, 0.202], ["O", "1a", 0.4173, 0.633, 0.847], ["O", "1a", 0.4413, 0.1047, 0.3694], ["O", "1a", 0.4793, 0.3943, 0.5978], ["O", "1a", 0.5986, 0.0172, 0.1158], ["O", "1a", 0.6552, 0.8031, 0.3403], ["O", "1a", 0.6561, 0.297, 0.8829], ["O", "1a", 0.7266, 0.553, 0.6936], ["O", "1a", 0.876, 0.88, 0.545], ["O", "1a", 0.9335, 0.6201, 0.9088], ["O", "1a", 0.9418, 0.1053, 0.377], ["O", "1a", 0.99, 0.4034, 0.131]]}}, "values": {"formation_energy_eV_per_atom": -1.555, "energy_above_hull_meV_per_atom": 1, "cohesive_energy_eV_per_atom": 4.02, "band_gap_eV": 5.01, "gap_is_direct": true, "least_direct_gap_eV": 5.01, "density_g_per_cm3": 3.41, "volume_Å3_per_atom": 16.8, "magnetic_order": "none", "dimensions_of_bonding": 3, "is_polar": true, "nearest_neighbours_Å": {"H–O": 1.0, "S–O": 1.45, "Se–O": 1.62, "Cs–O": 3.07}, "neighbours": {"Cs1": "10 O at 3.07 to 3.56 Å [1 more O at 3.70 Å]", "Cs2": "12 O at 3.10 to 3.84 Å", "Cs3 and Cs4": "11 O at 3.08 to 3.80 Å [1 more O at 4.02 to 4.07 Å]", "H1, H2, H3 and H4": "1 O at 1.00 to 1.01 Å, facing 1 O at 1.59 to 1.62 Å (O–H···O 168 to 171°)", "Se": "4 O (2 at 1.62, 1 at 1.64 and 1 at 1.74 Å) [SeO₄ tetrahedron, angles 101 to 114°]", "S1, S2 and S3": "4 O at 1.45 to 1.59 Å", "O1, O2, O7, O9, O15 and O16": "1 S at 1.45 to 1.46 Å and 3 Cs at 3.11 to 3.34 Å", "O3 and O14": "1 H at 1.01 Å, 1 S at 1.58 to 1.59 Å and 3 Cs (1 at 3.23 to 3.26 and 2 at 3.70 to 3.80 Å)", "O4, O5 and O13": "1 S at 1.47 Å and 2 Cs at 3.20 to 3.40 Å", "O6": "1 H at 1.01 Å, 1 Se at 1.74 Å and 2 Cs at 3.25 and 3.56 Å", "O8 and O11": "1 Se at 1.62 Å and 3 Cs at 3.07 to 3.32 Å", "O10": "1 H at 1.00 Å, 1 S at 1.59 Å and 3 Cs (1 at 3.30, 1 at 3.69 and 1 at 3.71 Å)", "O12": "1 H at 1.60 Å (bonded to another atom), 1 Se at 1.64 Å and 2 Cs at 3.17 and 3.29 Å"}, "shortest_distances_of_other_pairs_Å": {"Cs–S": 3.84, "Cs–Se": 3.86}, "lowest_mixture_of_other_formulas": [{"formula": "CsHSO4", "space_group": "P2_1/c", "share_of_atoms": 0.75, "formation_energy_eV_per_atom": -1.675, "structure_is_from": "the Materials Project"}, {"formula": "CsHSeO4", "space_group": "P2_1/c", "share_of_atoms": 0.25, "formation_energy_eV_per_atom": -1.202, "structure_is_from": "the Materials Project"}], "energy_above_that_mixture_meV_per_atom": 1}, "notes_on_the_results": {"notes": ["The formation energy is relative to bcc Cs, H₂ molecules, trigonal Se, orthorhombic S₈ and O₂ molecules.", "No moments survive from a start with parallel spins.", "The band gap is direct, at Γ."]}, "run_times": {"relaxation_and_ground_state": ["The learned potential PET-MAD, first guess at the structure, which DFT may not use (28 atoms): 35 s on 4 vCPUs (Intel Xeon).", "r²SCAN single point, 2 runs (28 atoms): 18 s (3×3×3 k-mesh, spin-polarised) and 19 s (90 k-points) on 16 vCPUs.", "r²SCAN relaxation (28 atoms, 3×3×3 k-mesh, 6 steps): 32 s on 16 vCPUs (Intel Xeon).", "r²SCAN single point with band energies, 2 runs (28 atoms, 3×3×3 k-mesh): 10 s (bands at 8 k-points) and 50 s (bands at 106 k-points) on 16 vCPUs.", "Together these used 37 vCPU-minutes."]}}